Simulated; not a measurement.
{"formula": "Ni2TaAl", "space_group": "Fm-3m", "property": "surface energy and work function", "of": {"face": "(1 0 0)", "termination": "half a plane of Ni, with TaAl at 1.48 Å beneath it as cut"}, "method": {"name": "r²SCAN on a slab", "program": "dft", "known_error": "In our r²SCAN tests, work functions were 0.2 eV too low on average and up to 0.7 (37 faces of 16 crystals), and five elements' mean surface energies within 21% of measurement; compounds' are untested."}, "notes": ["The slab has no spin, so any moment that Ni would take up at the face is left out.", "The surface stress is rough: in our test on one face of a metal, it went from 0.8 to 1.9 N/m with the mesh and the thickness.", "The cut leaves half of one plane on each side, and a face that ends in a whole plane can have very different values.", "The cut breaks 22.7 Ni–Al (2.57 Å), 22.7 Ni–Ni (2.97 Å), 22.7 Ni–Ta (2.57 Å) and 11.4 Ta–Al (2.97 Å) bonds per nm², for the two new faces together.", "The slab is bare and stoichiometric. A learned potential (PET-OMat) chose its cut and starting positions, from which r²SCAN relaxed it. A reconstruction may have been missed, and no other thickness was tried.", "The values leave out spin–orbit coupling.", "The remaining notes are on the crystal's structure and ground state.", "A real form can lie above another if it is made at high pressure or temperature. DFT can also misrank two forms, as r²SCAN puts rutile above anatase, and hcp Co above bcc."], "structure": {"cell": {"a": 5.935}, "sites": [["Ni", "8c", 0.25, 0.25, 0.25], ["Ta", "4a", 0, 0, 0], ["Al", "4b", 0.5, 0.5, 0.5]], "relaxed_in": "r²SCAN", "starting_structure": "a calculated one from the Materials Project", "slab": {"atoms": 40, "thickness_A": 14.8, "surface_cell": {"a": 4.2, "b": 8.39, "gamma": 90.0}}}, "values": {"surface_energy_J_per_m2": 2.85, "work_function_eV": 4.58, "tensile_surface_stress_averaged_over_directions_N_per_m": 2.9, "outer_atoms_move_out_from_slab_middle_A": {"Ni": -0.22}}, "ground_state": {"method": "r²SCAN", "program": "dft", "energy_above_hull_meV_per_atom": 13, "magnetic_order": "none"}, "notes_on_the_results": {"notes": ["Another cut of this face gives 2.77 J/m², as the mean of its two sides.", "The remaining notes are on the crystal's structure and ground state.", "The crystal lies 13 meV per atom above another structure of this formula, one from Alexandria in space group P6_3/mmc."]}, "run_times": {"this_property": ["The learned potential PET-OMat, first guess at the structure, which DFT may not use (4 atoms): 6 s on 4 vCPUs (Intel Xeon).", "The learned potential PET-OMat, screening and relaxations of candidate slabs, 3 runs (at most 112 atoms): from 23 s (1 face) to 86 s (7 faces) on 16 vCPUs, summing to 2.2 min.", "r²SCAN relaxation in a fixed cell, 5 runs (cell with vacuum): from 22 s (20 atoms, 81 k-points, 6 steps) to 45 s (40 atoms, 45 k-points, 5 steps) on 16 vCPUs, summing to 3.0 min.", "r²SCAN single point, 7 runs: from 20 s (20 atoms, 169 k-points, cell with vacuum) to 68 s (40 atoms, 104 k-points, cell with vacuum) on 16 vCPUs (AMD EPYC), summing to 4.5 min.", "r²SCAN single point, 3 runs (4 atoms): from 18 s (3,211 k-points) to 38 s (4,030 k-points) on 4 vCPUs (AMD EPYC), summing to 79 s.", "Together these used 2.7 vCPU-hours.", "These runs were for 5 cuts of its faces together."]}}